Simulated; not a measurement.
{"formula": "Zr3Al3C5", "space_group": "P6_3/mmc", "property": "orbital make-up of the electronic states", "method": {"name": "r²SCAN, with Löwdin's projections of the states", "program": "our DFT code", "known_error": "In our tests on 61 crystals, our DFT code and VASP agreed within 0.05 eV on a centre and 1 point on a share nine times in ten, but another choice of orbitals often changes a share by 10 to 60% of itself, and typically moves a centre by 0.1 eV, or by 0.3 for an early metal's d and 0.7 for a metal's p."}, "notes": ["Our DFT code projects the states on free atoms' orbitals, made orthogonal by Löwdin's method, and our own script averages over energy, so counts and shares are approximate.", "A shell's centre is the mean energy of the middle 80% of its filled states, over all its element's atoms, and its marks are the means around their 10% and 90% points. Its count includes its share of the bonds, so a formally empty shell has one too.", "Energies are from the Fermi level, and states are counted down to −17 eV. A shell may have gaps between its marks, so its centre is a mean and needn't be a level. Weight in a distant band can pull a mark far out, and the centre too.", "Densities of states are of both spins, and are converged to about 5%, except beside narrow peaks and in dips. Those at the Fermi level are averaged over about 0.1 eV, so beside a steep edge they take in its tail.", "The rest of the states lies in shells that aren't named, such as most elements' outer s, or in no orbital, as between the atoms. Most metals' empty p shells aren't projected on, so their neighbours' counts and shares take in part of that weight."], "values": {"filled_shells": {"Zr 4d": {"electrons_per_atom": 2.8, "centre_eV": null, "lower_mark_eV": null, "upper_mark_eV": -1.5}, "Al 3p": {"electrons_per_atom": 1.5, "centre_eV": null, "lower_mark_eV": null, "upper_mark_eV": -2.8}, "C 2p": {"electrons_per_atom": 3.6, "centre_eV": -3.52, "lower_mark_eV": -6.2, "upper_mark_eV": -1.8}}, "states_at_the_fermi_level_per_eV_per_atom": 0.083, "mean_states_per_eV_per_atom_in_ranges_from_the_fermi_level": {"−1.5 to 0 eV": 0.1, "−0.3 to 0 eV": 0.081, "0 to 0.3 eV": 0.093, "0 to 1.5 eV": 0.17}, "shares_at_the_fermi_level_percent": {"Zr 4d": 65, "C 2p": 28, "Al 3p": 2, "the rest": 5}, "states_at_the_fermi_level_per_eV_per_atom_of_its_element": {"Zr 4d": 0.2, "Al 3p": 0.006, "C 2p": 0.051}}, "structure": {"cell": {"a": 3.348, "c": 27.636}, "sites": [["Zr", "2a", 0, 0, 0], ["Zr", "4f", "1/3", "2/3", 0.5955], ["Al", "2b", 0, 0, 0.25], ["Al", "4f", "1/3", "2/3", 0.1774], ["C", "2c", "1/3", "2/3", 0.25], ["C", "4e", 0, 0, 0.1525], ["C", "4f", "1/3", "2/3", 0.0502]], "relaxed_in": "r²SCAN", "starting_structure": "a calculated one from the Materials Project"}, "ground_state": {"method": "r²SCAN", "program": "our DFT code", "energy_above_hull_meV_per_atom": 0, "magnetic_order": "none"}, "notes_on_the_results": {"notes": ["Part of Zr 4d lies far down, among the s bands, which pull its lower mark down to −9.6 eV, and can pull its centre too, which comes out at −3.77 eV, so neither is given as a value.", "Part of Al 3p lies far down, among the s bands, which pull its lower mark down to −13.0 eV, and can pull its centre too, which comes out at −7.26 eV, so neither is given as a value.", "Within 1.5 eV of the Fermi level the density of states, per eV and atom and averaged over about 0.1 eV, is highest (0.27) at +1.20 eV. Within 1.5 eV of the Fermi level it is lowest (0.074) at −0.45 eV."]}, "run_times": {"this_property": ["Our DFT code, r²SCAN single point with density of states (22 atoms, 432 k-points, 1,587-point k-mesh for the density of states): 27 s on 16 vCPUs (Intel Xeon)."]}}